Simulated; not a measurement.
{"formula": "BaEuMgAs2", "space_group": "Cmc2_1", "property": "Mössbauer parameters", "of": {"nucleus": "151Eu"}, "method": {"name": "r²SCAN+rVV10", "program": "dft", "known_error": "In our tests its isomer shifts missed 26 measured ones by 1.3 mm/s on average, of a range of 14."}, "notes": ["The parameters are for atoms at rest. Velocities are for the γ ray of 21.54 keV. The coupling is eQVzz, for the ground level's tabulated quadrupole moment Q of +903 mb (Stone, IAEA, INDC(NDS)-0833, 2021).", "The isomer shift is against EuF₃, from the density at the nucleus by a straight line that is fitted to the measured shifts of 26 sites. It spreads the shifts of Eu(II) about half as widely again as they are measured. For Eu(III) it has held only in oxides and a fluoride. Beside Cl and Br, r²SCAN left that ion partly divalent, and its shift 4 mm/s too low. We haven't compared this nucleus's calculated couplings with measured ones.", "Spin–orbit coupling is left out, which can move the gradients at and beside Eu. In our tests it moved some heavy elements' by next to nothing, and Bi's in Bi₂Se₃ by over half.", "The gradients are those of the magnetic state, whose order, uneven filling of the orbitals or slight distortion can give a site a gradient or an asymmetry that the structure's symmetry forbids.", "In a metal, Eu that is really trivalent or of intermediate valence can come out too nearly divalent, with a shift that is several mm/s too low.", "The remaining notes are on the crystal's structure and ground state.", "r²SCAN can make the volume of a compound of divalent Eu 5% too small."], "caution": "The crystal's structure or ground state is in some doubt; see the notes after the results.", "values": {"sites": {"Eu": {"isomer_shift_mm_per_s": -9.4, "quadrupole_coupling_mm_per_s": 11.6, "Vzz_1e21_V_per_m2": 9.23, "asymmetry": 0.15, "Vzz_axis": "along b"}}}, "structure": {"cell": {"a": 4.501, "b": 17.629, "c": 7.308}, "sites": [["Ba", "4a", 0, 0.2005, 0], ["Eu", "4a", 0, 0.0288, 0.3019], ["Mg", "4a", 0, 0.407, 0.1425], ["As", "4a", 0, 0.1634, 0.5527], ["As", "4a", 0, 0.4446, 0.5096]], "relaxed_in": "r²SCAN+rVV10", "starting_structure": "a calculated one, made by putting other elements into a structure from the Materials Project or the Crystallography Open Database and relaxing it with the learned potential PET-OMat"}, "ground_state": {"method": "r²SCAN+rVV10", "program": "dft", "energy_above_hull_meV_per_atom": 0, "magnetic_order": "ferromagnetic", "kind_of_order_is_decided_in_this_method": false}, "notes_on_the_results": {"notes": ["No hyperfine field is given, since in our tests at Eu and Gd its contact part was 3 to 8 times the whole measured field.", "The remaining notes are on the crystal's structure and ground state.", "The magnetic order is undecided, since the lowest states are too close to rank with confidence.", "r²SCAN puts europium's filled 4f states too high, which often closes a gap, and then makes its magnetic order unreliable. In that functional the crystal's electrons nearly fill whole bands, so the real one may well be a semiconductor.", "r²SCAN+rVV10 can choose the wrong magnetic order in a metal."]}, "run_times": {"this_property": ["r²SCAN+rVV10 single point with electric field gradients, 2 runs (10 atoms, spin-polarised): 3.2 min (756 k-points) and 4.1 min (1,512 k-points) on 16 vCPUs."]}}